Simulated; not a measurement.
{"formula": "CsAmTe2", "space_group": "R-3m", "property": "plasma frequency and Fermi velocity", "method": {"name": "r²SCAN+rVV10", "program": "The DFT code and BoltzTraP2 26.3.1", "known_error": "In our tests on 28 metals, its plasma frequencies missed the measured ones by 13% in the median and were mostly too high, most of all in the magnets Fe and FeSn, at 1.7 and 2.6 times the measured."}, "notes": ["BoltzTraP2 interpolated the bands from 396 irreducible k-points. The sums over the Fermi surface are at 300 K, without spin–orbit coupling. The plasma frequency is Drude's, unscreened. All electrons are taken to have one mean free path λ, which isn't calculated. Correlations that make electrons heavier are left out.", "In reality an actinide's 5f bands are much changed by spin–orbit coupling and by correlation, which are left out, so these figures are only a rough guide wherever those bands reach the Fermi level.", "These are the figures of the magnetic order that is given, and can change much with that order.", "The remaining notes are on the crystal's structure and ground state.", "Nearly all the compounds of Am from which the hull is built are copies of like elements' compounds, so a missing competing phase is likelier than usual.", "A partly filled 5f shell has several states in r²SCAN, and a calculation can end in one that is up to 0.1 eV per atom above the lowest, with another gap and another ranking of the magnetic orders. In our tests, r²SCAN's volumes for metals with moments on americium ran from 4 to 15% too large. In our tests against measurement, r²SCAN bound trivalent americium too weakly, by about 0.8 eV for each Am atom, and tetravalent by 0.4. So it can make americium divalent where it really isn't.", "The ground state's moments on americium are the spins alone, without the orbital moments that spin–orbit coupling brings. In trivalent americium, the usual kind, the orbital moment cancels the spin, so americium may really have no moment.", "DFT can miss strong correlation in the 5f bands of americium, so the real states at the Fermi level may be quite different.", "r²SCAN+rVV10 can give a metal moments that are too large, or that the real one lacks, and can choose the wrong order."], "caution": "The crystal's structure or ground state is in some doubt; see the notes after the results.", "values": {"plasma_frequency_eV": 1.61, "rms_fermi_velocity_1e5_m_per_s": 2.28, "resistivity_times_mean_free_path_1e-16_ohm_m2": 48.5, "lowest_plasma_frequency_eV": 0.54, "highest_plasma_frequency_eV": 1.93, "resistivity_times_mean_free_path_along_best_axis_1e-16_ohm_m2": 34.9, "resistivity_times_mean_free_path_along_worst_axis_1e-16_ohm_m2": 218, "spin_polarisation_of_current_percent": 100}, "structure": {"cell": {"a": 4.645, "c": 26.256}, "sites": [["Cs", "3a", 0, 0, 0], ["Am", "3b", 0, 0, 0.5], ["Te", "6c", 0, 0, 0.2303]], "relaxed_in": "r²SCAN+rVV10", "starting_structure": "a guess, made by putting other elements into another crystal's structure, with its cell estimated from like compounds, by learned potentials and a fit to DFT's volumes"}, "ground_state": {"method": "r²SCAN+rVV10", "program": "dft", "energy_above_hull_meV_per_atom": 12, "magnetic_order": "ferromagnetic", "kind_of_order_is_decided_in_this_method": false}, "notes_on_the_results": {"notes": ["The plasma frequency is 1.93 eV in the ab plane and 0.54 along c, with a root mean square of 1.61.", "The resistivity times λ is 34.9 × 10⁻¹⁶ Ω m² in the ab plane and 218 along c, with a harmonic mean of 48.5.", "The mean plasma frequency is 1.61 eV for the majority spin and 0.00 eV for the minority spin, which add in squares. In these sums the two spins have 0.78 and 0.00 states per eV and atom. With one relaxation time, the current's spin polarisation is 100%, in favour of the majority spin.", "The remaining notes are on the crystal's structure and ground state.", "The magnetic order is undecided, since the lowest states are too close to rank with confidence."]}, "run_times": {"this_property": ["r²SCAN+rVV10 single point with band energies, 5 runs (4 atoms, 1,350 k-points, spin-polarised): from 25 s (bands at 396 k-points) to 54 s (bands at 320 k-points) on 16 vCPUs, summing to 3.3 min.", "BoltzTraP2, band interpolation and Boltzmann transport, 3 runs (4 atoms, 5 bands): from 2 s (58 irreducible k-points) to 3 s (396 irreducible k-points) on 4 vCPUs (AMD EPYC), summing to 7 s.", "Together these used 54 vCPU-minutes."]}}